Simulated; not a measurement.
{"formula": "Sr2GaSbS5", "space_group": "Cmc2_1", "property": "infrared spectrum", "method": {"name": "r²SCAN, from the harmonic vibrations at Γ and the Born charges", "program": "dft", "known_error": "In our tests of r²SCAN on 200 measured infrared and Raman lines of 41 crystals, half of the frequencies were within 1.6% and nine in ten within 7%, soft ones worst, but no intensity was compared with a measurement."}, "notes": ["By symmetry, the optical modes are 9A2, seen in Raman spectra alone; and 17A1 + 8B1 + 17B2, seen in both Raman and infrared spectra.", "Only a few kinds of bond are examined in naming a mode's motion, so it may also stretch others.", "The lines are at their harmonic, transverse frequencies, and a negative one is imaginary. Stability away from Γ wasn't calculated. Intensities are areas, averaged over directions and for a mole of the formula as it's written. A relative one has the largest as 100, and is null where symmetry forbids the line. Brackets give the direction of the field that is absorbed. Only the main shares of the kinetic energy are given.", "The values leave out spin–orbit coupling.", "The remaining notes are on the crystal's structure and ground state.", "The gap in r²SCAN is typically 20 to 30% too narrow, by our tests."], "caution": "Some of these results are doubtful; see the notes after them.", "values": {"infrared_active_lines": 42, "strongest_line_cm-1": null, "as_calculated_for_the_unstable_structure": {"strongest_line_cm-1": null, "its_intensity_km_per_mol": null, "total_intensity_km_per_mol": 4242, "highest_polar_longitudinal_frequency_cm-1": 384, "lines": [{"frequency_cm-1": -42, "symmetry": "B1 (∥ a)", "relative_intensity": 100, "raman_active": true, "kinetic_energy": "Sb 59%, S 36%"}, {"frequency_cm-1": -25, "symmetry": "A2", "relative_intensity": null, "raman_active": true, "kinetic_energy": "Sb 89%"}, {"frequency_cm-1": 39, "symmetry": "A1 (∥ c)", "relative_intensity": 0, "raman_active": true, "kinetic_energy": "S 49%, Sb 29%, Ga 19%"}, {"frequency_cm-1": 60, "symmetry": "A1 (∥ c)", "relative_intensity": 0, "raman_active": true, "kinetic_energy": "Sr 75%, S 19%"}, {"frequency_cm-1": 64, "symmetry": "B2 (∥ b)", "relative_intensity": 0, "raman_active": true, "kinetic_energy": "Sr 44%, Sb 39%, S 16%"}, {"frequency_cm-1": 70, "symmetry": "A2", "relative_intensity": null, "raman_active": true, "kinetic_energy": "Sr 48%, Ga 28%, S 21%"}, {"frequency_cm-1": 77, "symmetry": "B2 (∥ b)", "relative_intensity": 11, "raman_active": true, "kinetic_energy": "S 44%, Sr 31%, Ga 19%"}, {"frequency_cm-1": 79, "symmetry": "A2", "relative_intensity": null, "raman_active": true, "kinetic_energy": "S 48%, Sr 30%, Ga 19%"}, {"frequency_cm-1": 80, "symmetry": "A1 (∥ c)", "relative_intensity": 0, "raman_active": true, "kinetic_energy": "Sr 32%, Sb 25%, S 23%"}, {"frequency_cm-1": 83, "symmetry": "B2 (∥ b)", "relative_intensity": 0, "raman_active": true, "kinetic_energy": "Sr 51%, S 24%, Sb 24%"}, {"frequency_cm-1": 84, "symmetry": "A2", "relative_intensity": null, "raman_active": true, "kinetic_energy": "Sr 76%, S 19%"}, {"frequency_cm-1": 85, "symmetry": "B1 (∥ a)", "relative_intensity": 20, "raman_active": true, "kinetic_energy": "Sr 45%, S 40%"}, {"frequency_cm-1": 86, "symmetry": "A1 (∥ c)", "relative_intensity": 22, "raman_active": true, "kinetic_energy": "Sr 46%, S 37%"}, {"frequency_cm-1": 95, "symmetry": "B1 (∥ a)", "relative_intensity": 5, "raman_active": true, "kinetic_energy": "Ga 56%, S 32%"}, {"frequency_cm-1": 96, "symmetry": "A1 (∥ c)", "relative_intensity": 6, "raman_active": true, "kinetic_energy": "Sr 40%, Sb 31%, S 23%"}, {"frequency_cm-1": 98, "symmetry": "B2 (∥ b)", "relative_intensity": 3, "raman_active": true, "kinetic_energy": "Sr 38%, Ga 34%, S 25%"}, {"frequency_cm-1": 101, "symmetry": "B1 (∥ a)", "relative_intensity": 4, "raman_active": true, "kinetic_energy": "Sr 90%"}, {"frequency_cm-1": 109, "symmetry": "B2 (∥ b)", "relative_intensity": 0, "raman_active": true, "kinetic_energy": "Sr 77%"}, {"frequency_cm-1": 114, "symmetry": "A2", "relative_intensity": null, "raman_active": true, "kinetic_energy": "S 51%, Ga 26%, Sr 21%"}, {"frequency_cm-1": 116, "symmetry": "B2 (∥ b)", "relative_intensity": 3, "raman_active": true, "kinetic_energy": "Ga 35%, S 26%, Sb 26%"}, {"frequency_cm-1": 119, "symmetry": "A1 (∥ c)", "relative_intensity": 3, "raman_active": true, "kinetic_energy": "Sr 64%, S 24%"}, {"frequency_cm-1": 141, "symmetry": "A1 (∥ c)", "relative_intensity": 2, "raman_active": true, "kinetic_energy": "Sr 54%, Sb 17%, Ga 16%"}, {"frequency_cm-1": 146, "symmetry": "B2 (∥ b)", "relative_intensity": 0, "raman_active": true, "kinetic_energy": "Sr 67%, S 18%"}, {"frequency_cm-1": 157, "symmetry": "A1 (∥ c)", "relative_intensity": 0, "raman_active": true, "kinetic_energy": "S 59%"}, {"frequency_cm-1": 160, "symmetry": "B2 (∥ b)", "relative_intensity": 0, "raman_active": true, "kinetic_energy": "S 55%, Sr 18%, Ga 18%"}, {"frequency_cm-1": 180, "symmetry": "B2 (∥ b)", "relative_intensity": 27, "raman_active": true, "kinetic_energy": "S 83%"}, {"frequency_cm-1": 182, "symmetry": "B1 (∥ a)", "relative_intensity": 1, "raman_active": true, "kinetic_energy": "S 97%"}, {"frequency_cm-1": 183, "symmetry": "A1 (∥ c)", "relative_intensity": 7, "raman_active": true, "kinetic_energy": "S 56%, Sb 24%, Sr 16%"}, {"frequency_cm-1": 186, "symmetry": "A2", "relative_intensity": null, "raman_active": true, "kinetic_energy": "S 91%"}, {"frequency_cm-1": 186, "symmetry": "A1 (∥ c)", "relative_intensity": 20, "raman_active": true, "kinetic_energy": "S 82%"}, {"frequency_cm-1": 187, "symmetry": "A2", "relative_intensity": null, "raman_active": true, "kinetic_energy": "S 90%"}, {"frequency_cm-1": 193, "symmetry": "B1 (∥ a)", "relative_intensity": 48, "raman_active": true, "kinetic_energy": "S 79%, Sr 19%"}, {"frequency_cm-1": 198, "symmetry": "B2 (∥ b)", "relative_intensity": 6, "raman_active": true, "kinetic_energy": "S 95%"}, {"frequency_cm-1": 206, "symmetry": "A2", "relative_intensity": null, "raman_active": true, "kinetic_energy": "S 94%"}, {"frequency_cm-1": 209, "symmetry": "B1 (∥ a)", "relative_intensity": 1, "raman_active": true, "kinetic_energy": "S 99%"}, {"frequency_cm-1": 219, "symmetry": "A1 (∥ c)", "relative_intensity": 21, "raman_active": true, "kinetic_energy": "S 85%"}, {"frequency_cm-1": 221, "symmetry": "B2 (∥ b)", "relative_intensity": 27, "raman_active": true, "kinetic_energy": "S 88%"}, {"frequency_cm-1": 245, "symmetry": "A1 (∥ c)", "relative_intensity": 3, "raman_active": true, "kinetic_energy": "S 95%"}, {"frequency_cm-1": 250, "symmetry": "A1 (∥ c)", "relative_intensity": 5, "raman_active": true, "kinetic_energy": "S 94%"}, {"frequency_cm-1": 252, "symmetry": "B2 (∥ b)", "relative_intensity": 3, "raman_active": true, "kinetic_energy": "S 81%"}, {"frequency_cm-1": 265, "symmetry": "B2 (∥ b)", "relative_intensity": 3, "raman_active": true, "kinetic_energy": "S 89%"}, {"frequency_cm-1": 276, "symmetry": "B1 (∥ a)", "relative_intensity": 32, "raman_active": true, "kinetic_energy": "S 77%, Ga 23%", "motion": "stretches Ga–S"}, {"frequency_cm-1": 277, "symmetry": "A2", "relative_intensity": null, "raman_active": true, "kinetic_energy": "S 78%, Ga 22%", "motion": "stretches Ga–S"}, {"frequency_cm-1": 299, "symmetry": "A1 (∥ c)", "relative_intensity": 8, "raman_active": true, "kinetic_energy": "S 84%"}, {"frequency_cm-1": 304, "symmetry": "B2 (∥ b)", "relative_intensity": 7, "raman_active": true, "kinetic_energy": "S 91%"}, {"frequency_cm-1": 317, "symmetry": "A1 (∥ c)", "relative_intensity": 0, "raman_active": true, "kinetic_energy": "S 85%"}, {"frequency_cm-1": 320, "symmetry": "B2 (∥ b)", "relative_intensity": 28, "raman_active": true, "kinetic_energy": "S 85%"}, {"frequency_cm-1": 327, "symmetry": "B2 (∥ b)", "relative_intensity": 4, "raman_active": true, "kinetic_energy": "S 70%, Ga 25%", "motion": "stretches Ga–S"}, {"frequency_cm-1": 332, "symmetry": "A1 (∥ c)", "relative_intensity": 1, "raman_active": true, "kinetic_energy": "S 69%, Ga 28%", "motion": "stretches Ga–S"}, {"frequency_cm-1": 368, "symmetry": "A1 (∥ c)", "relative_intensity": 13, "raman_active": true, "kinetic_energy": "S 73%, Ga 27%", "motion": "stretches Ga–S"}, {"frequency_cm-1": 383, "symmetry": "B2 (∥ b)", "relative_intensity": 0, "raman_active": true, "kinetic_energy": "S 70%, Ga 30%", "motion": "stretches Ga–S"}]}}, "structure": {"cell": {"a": 3.949, "b": 17.59, "c": 12.548}, "sites": [["Sr", "4a", 0, 0.1132, 0], ["Sr", "4a", 0, 0.1268, 0.3528], ["Ga", "4a", 0, 0.452, 0.2653], ["Sb", "4a", 0, 0.202, 0.6461], ["S", "4a", 0, 0.0153, 0.6749], ["S", "4a", 0, 0.2858, 0.0006], ["S", "4a", 0, 0.3249, 0.3078], ["S", "4a", 0, 0.3405, 0.6745], ["S", "4a", 0, 0.4917, 0.9253]], "relaxed_in": "r²SCAN", "starting_structure": "a calculated one from the Alexandria database"}, "ground_state": {"method": "r²SCAN", "program": "dft", "energy_above_hull_meV_per_atom": 31, "magnetic_order": "none"}, "notes_on_the_results": {"notes": ["The mode at 42i cm⁻¹ would give the strongest line if its frequency were real. No line or strength counts as a value, since the structure is unstable.", "The Born charges, as means over directions and each element's atoms, are 2.70 for Sr, 2.48 for Ga, 4.22 for Sb and −2.42 for S. A line's dipole needn't follow from the mean Born charges, since their principal values run from 1.68 to 3.07 for Ga, from 2.61 to 6.44 for Sb and from −4.48 to −1.28 for S.", "An imaginary frequency means that in r²SCAN the crystal would distort along that vibration. Moving the atoms along the vibration at 42i cm⁻¹ would lower the space group to Cc."]}, "run_times": {"this_property": ["r²SCAN DFPT Γ-point phonons, permittivity and Born charges with their ground state (18 atoms, 40 k-points, further k-points of its own for the field's response): 2.4 min on 16 vCPUs (Intel Xeon)."]}}